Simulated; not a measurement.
{"formula": "Ta3BGa", "space_group": "P4/mbm", "property": "random alloy", "of": {"alloy": "Ta3(B1-xGax)2", "x": 0.5}, "method": {"name": "r²SCAN on a special quasirandom cell of 60 atoms, at 0 K and without the entropy of mixing", "program": "The DFT code, and icet 4.0 for the arrangement", "known_error": "We have no test on such alloys, and in our tests on eight alloys of two metals, the mixing energy missed the measured or fitted one by 17 meV per atom on average, and by 48 in Cu–Au."}, "notes": ["Neither end member was found to have moments, and the cell was calculated without spin.", "The distances are means over each shared site's 9 nearest atoms."], "structure": {"cell": {"a": 6.534, "c": 3.402}, "sites": [["Ta", "2a", 0, 0, 0], ["Ta", "4h", 0.1778, 0.6778, 0.5], [{"B": 0.5, "Ga": 0.5}, "4g", 0.3804, 0.8804, 0]], "relaxed_in": "r²SCAN", "starting_structure": "one between the relaxed Ta3B2 and Ta3Ga2, both begun in the structure of Ta3B2, which is a calculated one from the Materials Project"}, "values": {"mixing_energy_meV_per_atom": 108.0, "interaction_parameter_eV_per_shared_site": 1.08, "formation_energy_eV_per_atom": -0.445, "density_g_per_cm3": 14.25, "volume_Å3_per_atom": 14.53, "volume_above_vegards_law_percent": 0.8, "mean_nearest_neighbour_distances_Å": {"Ta–B": 2.55, "Ta–Ga": 2.64, "B–B": 2.05, "B–Ga": 2.22, "Ga–Ga": 2.34}}, "ground_state": {"method": "r²SCAN", "program": "dft", "energy_above_hull_meV_per_atom": 112}, "notes_on_the_results": {"notes": ["Among measured and predicted phases the hull is of Ta4GaB (P4/mcc), Ta5Ga3B (P6_3/mcm) and TaB (Cmcm), and lies 4 meV per atom below the end members in this structure, from which the mixing energy is taken.", "The mixing energy takes the end members on the cell's own k-points, and would be 108.2 meV per atom with them on their usual meshes. In our tests on small cells of metals, the k-points left errors of up to 4 meV per atom in the mixing energy.", "The structure is the supercell's average, in Ta3B2's symmetry, and the atoms lie up to 0.21 Å from its sites. A learned potential took the relaxation's first steps, and DFT finished it.", "The formation energy is relative to bcc Ta, α-rhombohedral B and α-Ga."]}, "run_times": {"this_property": ["r²SCAN single point, 5 runs (10 atoms): from 6 s (72 k-points, spin-polarised) to 11 s (640 k-points) on 4 vCPUs (AMD EPYC), summing to 40 s.", "r²SCAN relaxation (10 atoms, 300 k-points, 5 steps): 9 s on 4 vCPUs (AMD EPYC).", "r²SCAN relaxation (10 atoms, 640 k-points, 6 steps): 8 s on 16 vCPUs (AMD EPYC).", "r²SCAN single point with band energies (10 atoms, 350 k-points, bands at 183 k-points): 6 s on 16 vCPUs (AMD EPYC).", "r²SCAN single point with density of states (10 atoms, 225 k-points, 1,800-point k-mesh for the density of states): 8 s on 4 vCPUs (AMD EPYC).", "r²SCAN+SOC single point with density of states (10 atoms, 225 k-points, 1,800-point k-mesh for the density of states): 15 s on 16 vCPUs (AMD EPYC).", "The learned potential PET-MAD, first guess at the structure, which DFT may not use (10 atoms): 7 s on 4 vCPUs (AMD EPYC).", "r²SCAN single point, 6 runs (10 atoms): from 9 s (72 k-points, spin-polarised) to 14 s (500 k-points) on 4 vCPUs (Intel Xeon), summing to 62 s.", "r²SCAN single point, 3 runs: from 24 s (10 atoms, 720 k-points) to 4.4 min (60 atoms, 120 k-points) on 16 vCPUs (Intel Xeon), summing to 5.5 min.", "r²SCAN relaxation, 2 runs (10 atoms, 5 steps): 10 s (80 k-points) and 14 s (224 k-points) on 4 vCPUs (Intel Xeon).", "r²SCAN relaxation (60 atoms, 48 k-points, 5 steps): 2.2 min on 16 vCPUs (Intel Xeon).", "r²SCAN single point with band energies (10 atoms, 252 k-points, bands at 148 k-points): 9 s on 16 vCPUs (Intel Xeon).", "The learned potential PET-MAD, relaxations of the shaken end members, with the choice of their supercell (60 atoms): 22 s on 4 vCPUs (AMD EPYC).", "icet and the learned potential PET-MAD, search for a special quasirandom structure, and its relaxation to start DFT from (60 atoms): 23 s on 4 vCPUs (AMD EPYC).", "Together these used 2.5 vCPU-hours.", "Of these, the runs added for a random alloy's supercell (methods run: r²SCAN, a learned potential) used 2.4 vCPU-hours.", "A calculation may also rest on runs that weren't added for it.", "Its runs, timed or not, include those on its pure end members."]}}